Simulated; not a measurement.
{"formula": "Sr2AgAs", "space_group": "Fm-3m", "property": "band gap under pressure", "method": {"name": "r²SCAN+rVV10, from cells of slightly less and more volume with the shape and atoms relaxed, at 0 K", "program": "dft", "known_error": "In our tests of r²SCAN on nine mostly stiff crystals without moments, the gap's dE/d ln V was on average 1.0 eV from the measured one and its dE/dP 7 meV per GPa, though a soft crystal's error per GPa can be many times that."}, "caution": "Some of these results are doubtful; see the notes after them.", "structure": {"cell": {"a": 7.607}, "sites": [["Sr", "8c", 0.25, 0.25, 0.25], ["Ag", "4a", 0, 0, 0], ["As", "4b", 0.5, 0.5, 0.5]], "relaxed_in": "r²SCAN+rVV10", "starting_structure": "a calculated one from the Alexandria database"}, "values": {"gap_slope_with_pressure_meV_per_GPa": -19.8, "gap_slope_with_log_volume_eV": 0.85, "least_direct_gap_slope_with_log_volume_eV": -1.76, "hydrostatic_bulk_modulus_GPa": 43.2}, "ground_state": {"method": "r²SCAN+rVV10", "program": "dft", "energy_above_hull_meV_per_atom": 122, "band_gap_eV": 0.22, "magnetic_order": "none"}, "notes_on_the_results": {"notes": ["With 1% less and more volume (steps of 0.01 in ln V), and the shape and atoms relaxed, the pressure changes by +0.44 and −0.42 GPa, which is a bulk modulus of 43.2 GPa.", "The r²SCAN+rVV10 gap changes by −9 meV when squeezed and by +9 meV when stretched, so dE/d ln V is 0.85 eV and dE/dP is −19.8 meV per GPa.", "The least direct gap changes by +18 meV when squeezed and by −17 meV when stretched, so its dE/d ln V is −1.76 eV and its dE/dP is 40.8 meV per GPa.", "A slope of under 1 eV in the volume is within the method's error, so even its sign is unsure.", "The remaining notes are on the crystal's structure and ground state.", "In r²SCAN+rVV10, a gap as narrow as this crystal's is often half the real one, or less."]}, "run_times": {"this_property": ["r²SCAN+rVV10 relaxation in a fixed cell, 3 runs (4 atoms, 7×7×7 k-mesh, 1 step): 7 to 8 s each on 4 vCPUs (Intel Xeon), summing to 23 s.", "r²SCAN+rVV10 single point with band energies, 3 runs (4 atoms, 6×6×6 k-mesh, bands at 48 k-points): 8 to 9 s each on 4 vCPUs (Intel Xeon), summing to 25 s.", "Together these used 3.2 vCPU-minutes."]}}